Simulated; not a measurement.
{"formula": "Ba2ZnF6", "space_group": "I4/mmm", "property": "point defect", "of": {"defect": "Li on Zn's site"}, "method": {"name": "r²SCAN supercell at one k-point, searched from several starting structures in PBEsol, corrected for its size, and set against HSE06's band edges", "program": "VASP 6.6.1, with our DFT code for the band edges and the permittivity, and pydefect 0.10.1 for the correction", "known_error": "Twenty-four acceptors' levels were 0.26 eV from measured ones on average, and mostly too deep; formation energies were 0.5 eV off for Schottky and Frenkel pairs, nearly all in halides, and a like calculation of neutral oxygen vacancies was 0.8 eV off."}, "notes": ["Charges from +1 to −1 were calculated, in a supercell of 81 atoms whose images lie 11.8 Å apart. There, at one mean-value k-point, away from Γ, VASP relaxed nine defect structures with PBEsol, and then, with r²SCAN, the best at each charge that the defect held. A relaxation stops, often at its first step in the second functional, once it is predicted to gain under 4 meV more in the first or 8 meV in the second, and that gain is counted. One that runs out of steps may have up to 50 meV left. The size correction (after Kumagai and Oba) uses a static permittivity of 14.6 to 15.9 by axis.", "Only the nearest neighbours are listed, so longer bonds may be left out.", "The remaining notes are on the crystal's structure and ground state.", "The gap of a halide in r²SCAN is typically 25 to 35% too narrow, by our tests."], "caution": "Some of these results are doubtful; see the notes after them.", "values": {"stable_charges": null, "transition_levels": null, "formation_energy_with_fermi_level_at_valence_band_top_eV": null, "formation_energy_with_fermi_level_in_mid_gap_eV": null}, "structure": {"cell": {"a": 4.122, "c": 15.965}, "sites": [["Ba", "4e", 0, 0, 0.3496], ["Zn", "2a", 0, 0, 0], ["F", "4c", 0, 0.5, 0], ["F", "4d", 0, 0.5, 0.25], ["F", "4e", 0, 0, 0.1212]], "relaxed_in": "r²SCAN", "starting_structure": "a calculated one from the Materials Project"}, "ground_state": {"method": "r²SCAN", "program": "our DFT code", "energy_above_hull_meV_per_atom": 4, "magnetic_order": "none"}, "notes_on_the_results": {"notes": ["The band edges are HSE06's, by our DFT code, 7.3 eV apart. Aligned by the mean electrostatic potential, HSE06's valence-band top lies 1.30 eV below r²SCAN's, and its conduction-band bottom 0.38 eV above r²SCAN's, whose gap is 5.65 eV with the supercell's settings. Unless it is said below, a deep level stays put while those edges move, so its depth changes by that edge's shift.", "The defect's levels aren't settled, since at a charge of +1 a run didn't finish or didn't settle.", "The study goes on without counting those runs of the defect, so none of the numbers below is settled. That leaves no calculated state at a charge of +1, though one there may be stable. It may lie far lower, so any formation energy below may be far too high, and any charge beyond those that were calculated is a guess. As the Fermi level rises through the gap, the defect's charge goes from 0 to −1. (0/−1) lies 1.60 eV above the valence-band top and 5.74 eV below the conduction-band bottom: its hole traps itself on a single Zn (one with 6 F neighbours). That comes from the closed shell's own orbital, counted from the band edge, which avoids the self-interaction that spreads such a carrier. This level moves with that edge, so HSE06's shift is no part of its depth.", "At a charge of −1, it has 6 F at 1.89 to 2.23 Å, where Zn had 6 F at 1.94 to 2.06 Å. At a charge of 0 the defect has the trapped hole. 56% of its orbital is on one Zn, with 41% in all on four F nearby. The Zn's 6 bonds to F, of 1.95 to 2.10 Å, shorten by between 0.04 and 0.19 Å.", "Formation energy, not settled: −1.64 eV with the Fermi level in mid-gap (0.43 eV at the valence-band top and −5.31 eV at the conduction-band bottom), under the conditions of growth that favour the defect most, with chemical potentials, counted from the elements at 0 K, of −5.34 eV for Li and −5.73 eV for Zn, in equilibrium with F₂ gas at 1000 K and 1 bar, solid BaF₂ from the Materials Project, solid Ba₆Zn₇F₂₆ from the Materials Project and solid LiBaF₃ from the Materials Project. Where the energy is below zero, the defect would form until it had moved the Fermi level. These energies put the crystal 4 meV per atom above its competing phases of other formulas, which is within the functional's error, so it is taken as level with them, which narrows the chemical potentials' range or fixes them.", "At a charge of 0 the defect can capture an electron from the conduction-band bottom, which frees 5.74 eV. Its luminescence isn't settled, since its levels aren't, so these numbers are only for information. The atoms then move, by 3.2 amu^½ Å in mass-weighted distance, and give 1.62 eV to phonons, so the emission peaks at 4.12 eV. Of that relaxation, 0.55 eV is the correction for the cell's size, mostly for the ions' polarisation beyond it. The motion and its forces are only those within the cell. By the forces that set off that motion, the phonons' mean energy is 60 meV, and so the Huang–Rhys factor is 27. That makes the band 0.73 eV wide at half its height in the cold, and 0.81 eV at 300 K. The two states' parabolas cross 2.6 eV up, which is the classical barrier to capture without light. Any error in HSE06's gap passes into these energies.", "At a charge of +1 at least one starting structure didn't settle, or rearranged the whole cell, and is left out.", "Another form of this crystal is 5 meV per atom lower, so this one may be unstable to a distortion that this supercell can't hold."]}, "run_times": {"this_property": ["Our DFT code, r²SCAN single point (9 atoms, 64 k-points): 5 s on 4 vCPUs (AMD EPYC).", "Our DFT code, HSE06 single point with band energies (9 atoms, 75 k-points, bands at 1 k-point): 26 s on 16 vCPUs (AMD EPYC).", "Our DFT code, r²SCAN single point with band energies (9 atoms, 147 k-points, bands at 4 k-points): 6 s on 4 vCPUs (AMD EPYC).", "Our DFT code, r²SCAN DFPT Γ-point phonons, permittivity and Born charges with their ground state (9 atoms, 64 k-points, further k-points of its own for the field's response): 30 s on 4 vCPUs (AMD EPYC).", "pydefect, finite-size charge corrections, 17 runs: 2 to 3 s each on 4 vCPUs (AMD EPYC), summing to 44 s.", "Its runs, timed or not, include those on the perfect crystal, and any on an element, but not those behind its hull of competing phases."]}}